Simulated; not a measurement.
{"material": "amorphous Sc₂O₃ on GaP", "family": "amorphous insulators on silicon, germanium and other cubic channels", "design": {"channel": "GaP", "host": "Sc", "guest": null, "share": 0.2, "nitrogen": 0}, "what": "band alignment of amorphous Sc₂O₃ and GaP(001), as the mean of 10 stacks", "method": "A stack is periodic, with two abrupt interfaces on GaP(001), and has no native oxide, interlayer or hydrogen. No fixed charge is added. Both of the channel's faces end in Ga. The insulator has just enough extra anions to take the electrons of the faces' cut bonds. The insulator was melted and quenched between the faces by the learned potential PET-MAD, with every mass set to 25 u, under restraints that keep the channel whole, its back bonds free of anions, the anions apart and the film unpolarised. Then r²SCAN relaxed it for up to about eight steps at one k-point, with the channel's inner planes held, and lined up the two sides by the potentials at their atoms. The insulator's edges are medians over 5 cells of the glass alone, which PET-MAD quenched and r²SCAN relaxed. They are from PBE0 with 1/ε∞ of exact exchange, in one snapshot of PET-MAD's zero-point and 300 K vibrations. The channel's edges are HSE06's at r²SCAN's lattice, with the valence edge raised as spin–orbit coupling raises r²SCAN's. The code is our DFT code, but for the channel's lattice and spin–orbit shift and the glass's ε∞, which are VASP's. VASP is version 6.6.1, in our patched build r9 for the channel, and our patched build r10 for the permittivity. Stacks and cells of the glass are tested by their structures, with limits of our own, and those that fail are left out of the means. A stack fails if no chain of bonds leads through its insulator, if it holds a molecule of N₂, or if it partly crystallised. A cell of the glass fails for either of the last two reasons, and also counts as partly crystallised if neighbouring cations' bond-order vectors q₆ overlap by over 0.5 on average. One with a bond between two anions is also run in r²SCAN on 2×2×2 k-points, and fails unless it has a gap of at least 0.5 eV there. Any that fail several tests are counted under only one. The method's own check against measurements was made without these tests. In 1 of the 5 cells of the glass that count, the conduction edge passes over a different number of empty levels in the snapshot than at rest, so its shift with the vibrations is partly a change of level. PET-MAD gives forces in two ways, as the gradient of its energy and by a quicker direct prediction, which needn't agree with it. The glass alone was quenched with the gradient. The stacks, and the glasses in the method's own check against measurements, were quenched with the direct forces. On average, the middles of the stacks' films are 88% as dense as the glass. The optical permittivity is from r²SCAN in VASP.", "check_against_measurements": {"summary": "This method failed its check, against internal photoemission from one group on 12 channels and photoemission from seven groups on silicon. Between channels, a change in the insulator's conduction edge over the channel's valence edge was 0.68 eV off (root mean square), where 0.5 was allowed and predicting no change gives 0.70. A change of insulator was 0.69 eV off for electrons, against 0.64, and 0.87 for holes, against 0.92. Without silica, both were about twice as far off as predicting no change. Against internal photoemission, the conduction edges of insulators other than silica lay 0.5 eV too low on silicon, on average, and 0.5 eV too high on germanium. Barriers for holes were 0.7 eV too high on average, and Al₂O₃'s and HfO₂'s on silicon 0.9 to 2.3 eV too high. Nine of the alloy channels weren't compared, SiGe among them. The channel's gap, which the barrier for electrons subtracts, is unchecked, as are the density, the permittivity and the bonds.", "properties": {}}, "caveats": ["The potential feels no long-range field, and it sets where the ions near the interface end up, and so the interface's dipole. Melting eight pairs again in r²SCAN moved their mean barriers by up to 0.7 eV, and the standard errors leave that out.", "A stack has a gap if r²SCAN gives it over 0.3 eV at its one k-point. The others are averaged in, and the mean is unsound if they are the majority.", "By our own rule, a cell is partly crystallised if its cations' strongest Bragg peak is over half a perfect crystal's. Glassy ones have 0.15 to 0.4 of it, and some lie between.", "The hybrid's gaps of these glasses can miss those of real films by about 2 eV either way. Silica's is 9.9 eV against a measured 8.9 (Afanas'ev and Stesmans, 2000)."], "percent_of_stacks_with_a_gap": 100.0, "channel_gap_ev": 2.237, "values": {"electron_barrier_ev": 1.386, "hole_barrier_ev": 2.178, "insulator_gap_ev": 5.801, "density_g_cm3": 3.718, "optical_permittivity": 4.258}, "standard_errors_of_sampling": {"electron_barrier_ev": 0.129, "hole_barrier_ev": 0.1, "insulator_gap_ev": 0.154, "density_g_cm3": 0.042, "optical_permittivity": 0.049}, "standard_deviation_between_stacks_ev": 0.237, "with_the_glass_edges_from": {"r2scan": {"electron_barrier_ev": 0.801, "hole_barrier_ev": 1.282}, "hse06": {"electron_barrier_ev": 1.297, "hole_barrier_ev": 1.949}, "dielectric_dependent_pbe0_at_rest": {"electron_barrier_ev": 1.621, "hole_barrier_ev": 2.272}}, "tests_of_the_structures": {"stacks": {"calculated": 10, "passed": 10}, "cells_of_the_glass": {"calculated": 6, "passed": 5, "partly_crystallised": 1}}, "definitions": "The barrier for holes is the channel's valence edge less the insulator's, and that for electrons is the insulator's conduction edge less the channel's. By our own rule, the glass's valence edge passes over one filled level for every 20 anions, which in oxides usually puts it 0.2 to 0.7 eV under the highest, and with nitrogen can put it further. Its conduction edge passes over up to as many empty levels that are spread over fewer than ten atoms.", "run_times": ["r²SCAN and HSE06 on the channel's crystal in our DFT code (8 atoms): 15 s on 16 vCPUs (AMD EPYC).", "melt and quench of the insulator on the channel with PET-MAD, 10 runs (225 atoms): 481 to 1,650 s each on 16 vCPUs (AMD EPYC, Intel Xeon).", "r²SCAN relaxation of the stack in our DFT code, 10 runs (225 atoms): 153 to 528 s each on 16 vCPUs (Intel Xeon).", "melt, quench and vibrations of the glass with PET-MAD, on its energy's gradient, 6 runs (105 atoms): 5,042 to 5,521 s each on 4 vCPUs (AMD EPYC).", "r²SCAN relaxation of the glass in our DFT code, 6 runs (105 atoms): 100 to 505 s each on 16 vCPUs (AMD EPYC, Intel Xeon).", "levels of the glass in our DFT code, once with HSE06 and twice with dielectric-dependent PBE0, 6 runs (105 atoms): 187 to 273 s each on 16 vCPUs (AMD EPYC)."]}